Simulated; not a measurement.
{"subject": "Segregation of H to the coincidence interface of Mo(110) with Ti(0001)", "series": ["Guests at the coincidence interface of Mo(110) with Ti(0001), in which the guest changes", "H at the interfaces of Mo (bcc), in which the other material or the faces that meet changes"], "method": "Plane-wave PAW r²SCAN, at a cutoff of 510 eV, with no spin–orbit coupling, zero-point energy or entropy. The periodic cell has 146 sites and one guest for every 1.05 nm² of the interface, 7.7 Å from its images. Its size is fixed, and its second interface, whose atoms are held, is 13.4 Å away across the Mo. The learned potential PET-MAD proposed forms at the interface from 120 starts. r²SCAN relaxed 6 of those forms, mostly the likeliest to be lowest. The perfect crystal, in a cell of 128 sites, was searched likewise. The starts had the guest both on sites and in holes, and an atom that it replaces goes to the perfect crystal. A guest beside a vacancy wasn't tried, and a large one may lie lower there. Nor was it tried on the sites of the Ti or inside that, where it may lie lower. Relaxations ran to 0.015 eV/Å, looser than the program's default, on 3 k-points with a Gaussian smearing of 0.25 eV. Each energy is a single point on 24 k-points, at a smearing of 0.15 eV, with a search for lower electronic states, extrapolated to no smearing. In those the program solves a few k-points and interpolates to the rest, which isn't its default, and the search's trials take a coarser mesh. The other cells' meshes are about as dense. The other methods are such single points on r²SCAN's lowest structures, scaled to their own volume of Mo: PBEsol (480 eV, lengths × 0.9932) and RPBE (480 eV, lengths × 1.008). Neighbours are an element's atoms up to 1.25 times as far as its nearest. A Bader charge is left out where the program warned that the basins are ill-defined. A segregation energy is a form's energy less that of the guest's lowest form in the perfect crystal, so a negative one means that the interface binds it. Whether the guest would dissolve or precipitate isn't tested.", "known_errors": "In our tests on 6 cases at interfaces, twice the area moved the lowest segregation energy by 0.04 eV on average (8% of the mean size, and at most 0.11 eV), and the change in the work of separation by 0.07 eV on average (8% of the mean size, and at most 0.18 eV). Harder searches on other potentials found a form over 0.05 eV lower, in the bulk or at the interface, in none of 20 random cases, and on the faces in 4 of 20. None of those tests had a compound wire or SiO2. ", "lab_check": "Too few measurements could be compared to pass or fail our segregation energies at interfaces. Against the only one, a loosely measured enthalpy at Al's interface with Al₂O₃, r²SCAN bound the guest too weakly, by 57% of the measured size.", "clean_interface": {"method": "r²SCAN", "surface_cells_of_wire_and_partner": [15, 14], "angle_between_their_shortest_lattice_vectors_deg": 0.4, "wire_strain_percent": 0, "partner_principal_strains_percent": [1.4, -0.6], "wire_thickness_A": 13.4, "partner_thickness_A": 9.2, "wire_atoms_in_a_full_layer": 15, "wire_atoms_added_at_the_interface": 0, "wires_outer_layers": [{"atoms": 15, "spacing_from_the_partners_first_layer_A": 2.27}], "pairs_across_the_interface": {"Mo-Ti": {"shortest_A": 2.65, "within_3.77_A": {"pairs_per_nm2": 53.2, "mean_A": 3.0}}}, "work_of_separation_J_m2": 4.78, "work_of_parting_one_layer_within_the_wire_J_m2": 5.77, "partner": "Every layer of it has distorted, by 0.18 to 0.34 Å.", "found_by": "learned potentials' searches over translations and the number of the wire's atoms, with the lowest forms relaxed in r²SCAN. The orientation and termination were chosen, and the interface was kept sharp."}, "doubts": ["Some of these results are doubtful; see the notes after them."], "in_the_perfect_crystal": [{"form": "interstitial", "r²SCAN": {"nearest_site_of_the_clean_cell_A": 1.76, "guest_to_neighbours_A": {"Mo": [1.83, 1.83, 1.83, 1.83]}, "guest_Voronoi_volume_A3": 8.8, "largest_move_of_the_host_A": 0.07, "guest_Bader_charge_e": -0.56, "guest_Hirshfeld_moment_muB": 0.0}, "PBEsol": {"guest_Hirshfeld_moment_muB": 0.0}, "RPBE": {"guest_Hirshfeld_moment_muB": 0.0}}], "at_the_interface": [{"form": "interstitial, 1.7 Å from the plane, towards the Ti", "such_places_per_nm2": 0.95, "r²SCAN": {"nearest_site_of_the_clean_cell_A": 1.68, "guest_to_neighbours_A": {"Ti": [1.87, 1.88, 1.9, 1.9]}, "guest_Voronoi_volume_A3": 10.5, "largest_move_of_the_host_A": 0.25, "guest_Hirshfeld_moment_muB": 0.0, "segregation_energy_eV": -1.36}, "PBEsol": {"guest_Hirshfeld_moment_muB": 0.0}, "RPBE": {"guest_Hirshfeld_moment_muB": 0.0}}, {"form": "interstitial, 1.6 Å from the plane, towards the Ti", "such_places_per_nm2": 0.95, "r²SCAN": {"nearest_site_of_the_clean_cell_A": 1.63, "guest_to_neighbours_A": {"Ti": [1.87, 1.87, 1.87, 1.91]}, "guest_Voronoi_volume_A3": 10.3, "largest_move_of_the_host_A": 0.27, "guest_Hirshfeld_moment_muB": 0.0, "segregation_energy_eV": -1.32}}, {"form": "interstitial, 0.7 Å from the plane, towards the Ti", "such_places_per_nm2": 0.95, "r²SCAN": {"nearest_site_of_the_clean_cell_A": 1.79, "guest_to_neighbours_A": {"Ti": [1.86, 1.89, 1.95], "Mo": [1.93]}, "guest_Voronoi_volume_A3": 10.1, "largest_move_of_the_host_A": 0.1, "guest_Hirshfeld_moment_muB": 0.0, "segregation_energy_eV": -1.13}}, {"form": "interstitial, 0.2 Å from the plane, towards the Ti", "such_places_per_nm2": 0.95, "r²SCAN": {"nearest_site_of_the_clean_cell_A": 1.95, "guest_to_neighbours_A": {"Ti": [1.97, 2.01, 2.11], "Mo": [1.98, 2.04]}, "guest_Voronoi_volume_A3": 9.3, "largest_move_of_the_host_A": 0.06, "guest_Hirshfeld_moment_muB": 0.0, "segregation_energy_eV": -1.09}}, {"form": "interstitial, 0.7 Å from the plane, towards the Ti", "such_places_per_nm2": 0.95, "r²SCAN": {"nearest_site_of_the_clean_cell_A": 1.67, "guest_to_neighbours_A": {"Ti": [1.86, 1.89, 1.97], "Mo": [1.93]}, "guest_Voronoi_volume_A3": 10.0, "largest_move_of_the_host_A": 0.26, "guest_Hirshfeld_moment_muB": 0.0, "segregation_energy_eV": -1.06}}, {"form": "interstitial, 0.6 Å from the plane, towards the Ti", "such_places_per_nm2": 0.95, "r²SCAN": {"nearest_site_of_the_clean_cell_A": 1.76, "guest_to_neighbours_A": {"Mo": [1.83], "Ti": [1.86, 1.89, 1.95]}, "guest_Voronoi_volume_A3": 10.1, "largest_move_of_the_host_A": 0.16, "guest_Hirshfeld_moment_muB": 0.0, "segregation_energy_eV": -1.04}}], "lowest_form": {"segregation_energy_eV": {"r²SCAN": -1.36, "PBEsol": -1.29, "RPBE": -1.22}, "agreement": "The methods agree on the sign. In r²SCAN, PBEsol and RPBE the interface binds the guest. They span 0.14 eV, or 10% of the largest."}, "cohesion": {"method": "The cell is parted between its two materials by 13 Å of vacuum, with a dipole correction, and relaxed. The change in the work of separation is the guest's energy on the faces less that in its lowest form at the interface (Rice and Wang's measure), so a positive one strengthens it and a negative one embrittles it. This is ideal brittle parting, with no plasticity, and it matters only as far as the guest gathers there. r²SCAN relaxed 4 of the potential's forms on the faces. The two materials stay joined at the cell's second interface.", "lab_check": "This sort missed its lab check, of the sign of a guest's effect on adhesion. With the guest in the lowest form that counted on either face, r²SCAN (in some cases r²SCAN+rVV10) had the right sign in 12 of 13 cases where it lowers a measured adhesion, and in 6 of 11 where it raises one (3 of 11 before we found values on oxides' faces unsound, and stopped counting them). With the guest kept on the wire's face those were 9 of 13 and 9 of 11. Most of the measurements are loose, and a bare face can be far more reactive than a real one.", "doubts": ["Some of these results are doubtful; see the notes after them."], "with_the_guest_on_the_face_of_the_wire": {"form": "added, 1.1 Å beyond the outermost plane of the face of Mo", "r²SCAN": {"guest_to_neighbours_A": {"Mo": [1.94, 2.02, 2.02]}, "largest_move_of_the_host_A": 0.04, "guest_Bader_charge_e": -0.5, "guest_Hirshfeld_moment_muB": 0.0, "change_in_work_function_eV": 0.0, "segregation_energy_eV": -1.39}, "PBEsol": {"guest_Hirshfeld_moment_muB": 0.0}, "RPBE": {"guest_Hirshfeld_moment_muB": 0.0}, "change_in_work_of_separation_eV_per_guest": {"r²SCAN": -0.03, "PBEsol": -0.05, "RPBE": -0.1}, "at_this_coverage": {"r²SCAN": {"J_m2": 0.0, "percent_of_the_clean_work": -0.1}}, "agreement": "In RPBE it lowers the work of this parting, which isn't the easiest. In r²SCAN and PBEsol the value is within 0.05 eV of zero. They span 0.07 eV, or 70% of the largest."}, "with_the_guest_on_the_face_of_the_other_material": {"form": "added, 1.0 Å beyond the outermost plane of the face of Ti", "r²SCAN": {"guest_to_neighbours_A": {"Ti": [1.96, 1.96, 1.96]}, "largest_move_of_the_host_A": 0.08, "guest_Hirshfeld_moment_muB": 0.06, "change_in_work_function_eV": 0.03, "segregation_energy_eV": -1.79}, "PBEsol": {"guest_Hirshfeld_moment_muB": 0.01}, "RPBE": {"guest_Hirshfeld_moment_muB": 0.04}, "change_in_work_of_separation_eV_per_guest": {"r²SCAN": -0.43, "PBEsol": -0.41, "RPBE": -0.5}, "at_this_coverage": {"r²SCAN": {"J_m2": -0.07, "percent_of_the_clean_work": -1.4}}, "agreement": "The methods agree on the sign. In r²SCAN, PBEsol and RPBE it lowers the work of separation of the interface. They span 0.09 eV, or 18% of the largest."}, "notes_on_the_results": {"doubts": ["In r²SCAN and RPBE, on the faces, the cell without the guest is magnetic, which may be an artefact."]}}, "structure": {"about": "The lowest form at the interface, relaxed in r²SCAN, in Å, from the guest outwards. The interface is normal to z.", "cell": [[0.0, 7.718, 0.0], [-13.643, 0.0, 0.0], [-0.46, 0.285, 22.588]], "atoms": "H 0.00 0.00 0.00; Ti 0.08 0.27 1.84; Ti 1.76 0.33 -0.58; Ti -1.32 1.28 -0.47; Ti -0.19 -1.81 -0.55; Mo 0.13 1.22 -2.85; Ti -1.95 -1.85 1.76; Ti 0.79 3.09 -0.55; Mo 1.04 -1.32 -2.87; Ti 1.13 -2.66 1.76; Ti -3.32 -0.66 -0.55; Ti 2.10 2.24 1.76; Ti -2.94 0.90 1.78; Ti 3.06 -0.53 1.75; Mo -1.70 -1.40 -2.82; Ti 2.71 -2.38 -0.57; Ti -0.95 3.09 1.76; Mo -2.61 1.13 -2.84; Mo 2.84 1.27 -2.82; Ti -2.35 -3.50 -0.51; Ti -0.30 -1.58 4.07; Ti 1.79 0.54 4.09; Ti -1.35 1.34 4.11; Ti 3.66 2.66 -0.55; Ti 4.61 0.01 -0.55; Mo -0.78 3.77 -2.81; Ti -4.28 2.09 -0.56; Mo 3.75 -1.32 -2.81; Mo -0.80 -0.11 -5.07; Mo 1.93 -3.87 -2.84; Ti 0.74 3.28 4.09; Ti -3.23 -0.80 4.12; Ti -4.80 -1.38 1.77; Ti 2.72 -2.20 4.08; Mo 1.94 -0.09 -5.03; Mo -4.42 -1.48 -2.82; Ti 4.03 -3.27 1.75; Ti 5.00 1.73 1.78; Ti -3.86 3.62 1.79; Mo 1.02 2.49 -5.04; Mo 0.11 -2.67 -5.06; Mo -3.52 3.67 -2.85; Mo -1.70 2.45 -5.07; Ti -2.28 -3.57 4.12; Ti -5.23 -2.93 -0.55; Mo -5.33 1.10 -2.80; Mo -3.51 -0.14 -5.03; Ti 4.60 0.08 4.09; Ti 3.65 2.81 4.09; Ti -5.77 1.34 1.77; Ti 5.56 -2.65 -0.55; Ti -6.18 -0.25 -0.55; Ti -4.24 1.95 4.11; Mo -2.60 -2.71 -5.05; Ti 5.96 -0.99 1.78; Ti 0.06 0.30 6.32; Mo 5.57 1.19 -2.79; Mo 2.85 -2.67 -5.02; Mo 4.66 3.79 -2.80; Mo 3.76 2.48 -5.01; Mo 4.67 -0.10 -5.00; Ti -1.94 -1.66 6.43; Ti 1.10 -2.63 6.32; Ti 6.50 2.42 -0.55; Ti 2.12 2.16 6.39; Mo -4.42 2.44 -5.02; Ti -2.91 1.08 6.44; Ti 3.11 -0.65 6.42; Mo 6.49 -1.42 -2.79; Ti -0.96 3.23 6.40; Ti -5.20 -3.03 4.10; Mo 0.13 1.17 -7.26; Ti 5.55 -2.63 4.09; Ti -6.16 -0.31 4.09; Mo 1.04 -1.40 -7.26; Mo -1.71 -1.40 -7.26; Mo -6.24 3.70 -2.80; Mo -5.34 -2.70 -5.01; Mo -2.62 1.17 -7.26; Ti -6.72 -3.68 1.77; Mo 2.86 1.18 -7.25; Mo 5.58 -2.68 -5.00; Mo -6.24 -0.13 -5.00; Ti 6.52 2.39 4.09; Ti -4.81 -1.28 6.41; Mo -0.79 3.74 -7.26; Mo 3.77 -1.40 -7.24; Ti 5.02 1.65 6.41; Ti 4.06 -3.38 6.42; Ti -3.86 3.77 6.42; Mo 1.95 3.75 -7.25; Mo 6.49 2.45 -5.00; Mo -4.44 -1.41 -7.25; Ti -5.76 1.38 6.41; Mo -1.26 0.10 8.71; Mo 1.47 0.18 8.67; Ti 5.98 -1.03 6.41; Mo -3.53 3.74 -7.26; Mo -0.34 -2.45 8.68; Mo -5.34 1.16 -7.25; Mo 0.56 2.72 8.67; Mo 5.58 1.17 -7.24; Mo 2.39 -2.37 8.70; Mo -2.17 2.64 8.72; Mo 4.68 3.75 -7.24; Mo -0.80 -0.12 -9.47; Mo -3.96 0.07 8.67; Mo -3.06 -2.51 8.69; Mo 4.20 0.24 8.67; Mo 1.95 -0.12 -9.47; Mo 3.30 2.81 8.70; Mo 6.49 -1.41 -7.24; Mo 1.04 2.45 -9.48; Mo 0.12 -2.69 -9.47; Mo -1.71 2.45 -9.48; Ti -6.71 -3.69 6.41; Mo -3.53 -0.13 -9.49; Mo -2.62 -2.70 -9.49; Mo 2.86 -2.70 -9.47; Mo -6.25 3.74 -7.25; Mo -4.88 2.67 8.66; Mo 5.11 -2.35 8.65; Mo 3.77 2.45 -9.48; Mo 4.68 -0.12 -9.48; Mo -5.79 -2.45 8.65; Mo -4.44 2.44 -9.49; Mo 6.03 2.76 8.65; Mo -6.70 0.16 8.64; Mo 0.57 -1.13 10.93; Mo -0.33 1.43 10.92; Mo -2.15 -1.16 10.89; Mo -5.34 -2.70 -9.49; Mo 2.38 1.47 10.90; Mo 5.58 -2.69 -9.49; Mo -6.25 -0.12 -9.49; Mo -3.07 1.42 10.88; Mo 3.29 -1.10 10.88; Mo 1.48 -3.68 10.92; Mo -1.24 3.99 10.91; Mo 6.49 2.45 -9.49; Mo -4.89 -1.14 10.86; Mo 5.12 1.46 10.86; Mo -3.98 -3.72 10.87; Mo 4.21 -3.68 10.87; Mo -5.80 1.44 10.86; Mo 6.02 -1.12 10.85; Mo -6.71 -3.70 10.85"}, "notes_on_the_results": {"doubts": ["In its lowest form at the interface the guest has slipped into or just under the first layer of the Ti, and deeper places there may be lower still."]}, "run_times": ["relaxations with the learned potential PET-MAD, which propose the guest's sites, 3 runs (128 to 146 atoms): 61 to 462 s each on 16 vCPUs (AMD EPYC, Intel Xeon).", "r²SCAN relaxation, 11 runs (128 to 147 atoms): 151 to 1,043 s each on 8 vCPUs (AMD EPYC).", "r²SCAN single point, with a search for lower electronic states, in the DFT code, 12 runs (128 to 147 atoms): 35 to 68 s each on one H200.", "PBEsol stresses of the perfect crystal, for its lattice, in the DFT code (1 atoms): 5 s on 16 vCPUs (AMD EPYC).", "PBEsol single point, with a search for lower electronic states, in the DFT code, 6 runs (129 to 147 atoms): 24 to 105 s each on one H200.", "PBEsol single point, with a search for lower electronic states, in the DFT code (128 atoms): 269 s on 16 vCPUs (AMD EPYC).", "RPBE stresses of the perfect crystal, for its lattice, in the DFT code (1 atoms): 4 s on 16 vCPUs (AMD EPYC).", "RPBE single point, with a search for lower electronic states, in the DFT code, 6 runs (129 to 147 atoms): 21 to 32 s each on one H200.", "RPBE single point, with a search for lower electronic states, in the DFT code (128 atoms): 164 s on 16 vCPUs (AMD EPYC).", "r²SCAN single point, with a search for lower electronic states, in the DFT code (146 atoms): 1,212 s on 16 vCPUs (AMD EPYC).", "r²SCAN relaxation, 6 runs (146 to 147 atoms): 29 to 39 s each on one H200."]}